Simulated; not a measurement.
{"step": "HCOOH* → HCOO* + H*", "covered_by": "(MeCp)*, 3 in the cell, or 1.9 a nm²", "abbreviations": {"MeCp": "methylcyclopentadienyl, C6H7"}, "face": "Rh(111)", "about": "Part of a network of reactions for the thermal atomic layer deposition of Rh on itself. The slab was cut from the crystal at rev-vdW-DF2's lattice (a = 3.811 Å), and is 6.6 Å thick, with its lowest 50% of atoms held. In rev-vdW-DF2's tests of this slab with Cl, CO and an adatom, a finer k-mesh than the energies' moved an energy of adsorption by up to 0.01 eV (0.6%), a wider cell (where the site was the same) by 0.04 eV (2.1%), and more held layers by 0.06 eV (3.0%), where the percentages are of those energies' mean size. The clean slab has no moment in rev-vdW-DF2, but r²SCAN+rVV10 has a magnetic state that is 3 meV an atom lower, which isn't used.", "method": "Plane-wave PAW DFT in our DFT code. rev-vdW-DF2 made the structures and vibrations, from starts that learned potentials proposed, and r²SCAN+rVV10, optB88-vdW and RPBE are single points on those structures. optB88-vdW is close kin to rev-vdW-DF2, so their agreement shows little. RPBE has no dispersion, so it binds large fragments too weakly, to the slab and to each other. A star marks what is adsorbed. Energies are electronic, with no zero-point energy unless they say so. PET-MAD ran with D3 dispersion. The slab is Rh100, with its lowest 50 atoms held, in a cell of 1.57 nm² by 25 Å, with a dipole correction. Its k-mesh is 2×2 shifted for structures and 3×3 for energies, which are extrapolated from a Gaussian smearing of 0.2 eV. Each energy had a search for lower electronic states. rev-vdW-DF2's also tested for a magnet, and the other methods have spin only where it found one. In a bond or a structure the slab's atoms are marked (s) and the layer's (l), and z is from the slab's highest atom under the layer alone. Atoms count as bonded within 1.22 times the sum of their covalent radii plus 0.1 Å, and hollows of different stacking aren't told apart. Wavenumbers are with the slab held still, so by the reduced mass the stretch of a bond to one of its atoms is too low, by up to about half where that atom is much the lighter. The layer is held still too, so the stretch of a heavy atom's bond to one of its light atoms can be several times too low. The layer's copies are spectators, and whatever the equation names is added to them. Every structure has that same count, which stay whole on the slab but are arranged anew, and its energy is taken against the layer alone, as its own search arranged it, which needn't be the lowest way. What is added can squeeze the spectators into the rest of a small cell, which can cost more than on a wide face at this coverage. Only a metal atom that is added, bare or in a complex, may bond to spectators, and not if one of its ligands is their like. Any other bond to one counts as another species, and so as another step. Whether such a layer would form, or last at a process's temperature, isn't tested here. Each reactant and product is at its lowest found, in a cell of its own with the whole layer.", "the_layer_alone_in_rev-vdW-DF2": {"copies_by_their_bonds": {"C to 1 Rh (×5)": 3}}, "search": "The learned potential PET-MAD began 18 scans and 40 guesses with the bonds half made, tried tops in 64 further arrangements of the spectators, and refined the lowest. DFT tried 3 of its lowest paths, and a lower one may exist. Moves between sites, of the spectators too, are taken to be faster than the step.", "known_errors": ["Against 15 barriers of small molecules on Ru, Rh, Ir and NiAl, derived from measurements (three are those of functionals that match molecular beams, one of them RPBE), the mean absolute error was 0.41 eV (46% of the mean size) in rev-vdW-DF2, 0.50 (55%) in r²SCAN+rVV10, 0.35 (39%) in optB88-vdW and 0.16 (18%) in RPBE. On average rev-vdW-DF2 put the 7 from the gas 0.56 eV (77%) too low, the 5 splittings on the surface 0.29 eV (31%) too low and the 3 recombinations 0.28 eV (22%) too high. In rev-vdW-DF2, 29 differences between them of over 0.2 eV (0.87 on average) were 58% off, and 86% had the right sign. So rev-vdW-DF2 missed our pass mark (0.2 eV and 25%, with differences under 50% off and 85% right in sign). RPBE met it. Trends between faces are barely tested. No measured case had a halogen, a precursor or a large ligand, or was on Mo or a silicide.", "That check is of clean faces. Among spectators only two values were checked, water's binding among O on Ru and CO's barrier to burning among O on Rh (with 0.44 of a layer, against the measured 0.5), and the mean absolute error was 0.18 eV (20% of the mean size) in rev-vdW-DF2, 0.33 (37%) in r²SCAN+rVV10, 0.18 (21%) in optB88-vdW and 0.27 (30%) in RPBE. These are too few for a pass.", "A lower arrangement may exist. A fragment that is no step's reactant has seldom had such a start.", "Of 161 random states and tops on covered faces, a search twice as long from another seed found one lower by over 0.1 eV for 29 (18%), by 1.12 eV at most, and only a higher one for 25. It found one for 1 of the 2 that had none.", "In 14 random cases with no spin in the narrower cells, VASP's r²SCAN+rVV10 gave the saddles' heights over their two ends within 0.008 eV of this program's on average (1.0% of their mean size), and 0.04 eV at worst."], "outcome": "The top is a saddle that was converged on DFT's forces, with a negative curvature along its mode. DFT relaxations from its two sides gave the structures before and after it. Those could stop at 0.05 eV/Å, so either may be a shelf and no true minimum.", "top_above_the_reactants_eV": {"covered": {"rev-vdW-DF2": 0.17, "r²SCAN+rVV10": 0.17, "optB88-vdW": 0.19, "RPBE": 0.26, "range": "0.09 eV, 46% of their mean size (0.02 eV without RPBE)"}, "clean": {"rev-vdW-DF2": 0.4, "r²SCAN+rVV10": 0.4, "optB88-vdW": 0.41, "RPBE": 0.46}}, "top_above_the_free_molecule_eV": {"covered": {"rev-vdW-DF2": -0.45, "r²SCAN+rVV10": -0.62, "optB88-vdW": -0.5, "RPBE": 0.44, "range": "1.06 eV, 211% of their mean size (0.17 eV without RPBE)", "signs": "differ, but only by RPBE's"}, "clean": {"rev-vdW-DF2": -0.34, "r²SCAN+rVV10": -0.53, "optB88-vdW": -0.36, "RPBE": 0.38}}, "top_above_the_products_eV": {"covered": {"rev-vdW-DF2": 0.98, "r²SCAN+rVV10": 1.16, "optB88-vdW": 0.99, "RPBE": 0.79, "range": "0.37 eV, 38% of their mean size (0.18 eV without RPBE)"}, "clean": {"rev-vdW-DF2": 1.02, "r²SCAN+rVV10": 1.19, "optB88-vdW": 1.02, "RPBE": 0.88}}, "reaction_energy_eV": {"covered": {"rev-vdW-DF2": -0.81, "r²SCAN+rVV10": -0.99, "optB88-vdW": -0.8, "RPBE": -0.53, "range": "0.46 eV, 59% of their mean size (0.19 eV without RPBE)", "signs": "agree"}, "clean": {"rev-vdW-DF2": -0.62, "r²SCAN+rVV10": -0.79, "optB88-vdW": -0.61, "RPBE": -0.42}}, "rise_of_the_top_from_the_clean_face_eV": {"rev-vdW-DF2": -0.12, "r²SCAN+rVV10": -0.09, "optB88-vdW": -0.14, "RPBE": 0.06, "range": "0.20 eV, 195% of their mean size (0.05 eV without RPBE)", "signs": "differ, but only by RPBE's"}, "rates": {"about": "By transition-state theory, at kT/h over the highest in free energy of the top and the two sides, with no tunnelling, diffusion or count of equivalent paths. Where two fragments meet, a constant is per site, and is to be multiplied by both coverages. The adsorbate's atoms vibrate harmonically on a rigid slab, with imaginary modes and those under 50 cm⁻¹ raised to that, which understates the entropy of what is loosely bound. They leave out the layer's own vibrations and the entropy of its arrangements.", "°C": [200, 300, 400], "forward": {"rev-vdW-DF2_zero_point_change_to_the_top_eV": -0.17, "rev-vdW-DF2_prefactor_over_the_top_at_300_°C_per_s": "5.7e+12", "log10_rate_constant_per_s": {"rev-vdW-DF2": [12.7, 12.8, 12.8], "r²SCAN+rVV10": [12.7, 12.8, 12.8], "optB88-vdW": [12.5, 12.6, 12.7], "RPBE": [11.8, 12.0, 12.2], "range": [0.9, 0.8, 0.6], "range_without_RPBE": [0.2, 0.2, 0.1]}}, "backward": {"rev-vdW-DF2_zero_point_change_to_the_top_eV": -0.09, "rev-vdW-DF2_prefactor_over_the_top_at_300_°C_per_s": "2.3e+13", "log10_rate_constant_per_s": {"rev-vdW-DF2": [3.8, 5.5, 6.8], "r²SCAN+rVV10": [1.8, 3.9, 5.4], "optB88-vdW": [3.6, 5.4, 6.6], "RPBE": [5.8, 7.2, 8.2], "range": [4.0, 3.3, 2.8], "range_without_RPBE": [2.0, 1.6, 1.4]}}, "from_the_gas": {"about": "Of an ideal gas that is trapped at every collision, and then either leaves or takes this step, on 15 sites a nm². It assumes a free way to where the path begins, which may be a ready hole in the layer, so the real chance may be orders of magnitude lower.", "collisions_per_site_and_s_at_10_Pa": [12000.0, 11000.0, 10000.0], "log10_chance_per_collision_if_the_way_in_is_free": {"rev-vdW-DF2": [0.0, 0.0, -0.1], "r²SCAN+rVV10": [0.0, 0.0, 0.0], "optB88-vdW": [0.0, 0.0, 0.0], "RPBE": [-6.9, -6.3, -5.8], "range": [6.9, 6.3, 5.8], "range_without_RPBE": [0.0, 0.0, 0.1]}}}, "in_rev-vdW-DF2": {"apart": {"HCOOH*": "O to 1 Rh", "H*": "H to 3 Rh", "HCOO*": "O to 1 Rh (×2)"}, "along_the_path": {"before": {"eV_against_the_top_on_the_structures_mesh": -0.17, "parting_O4–H5_Å": 1.04, "bonded": "O to 1 Rh"}, "top": {"eV_against_the_top_on_the_structures_mesh": 0.0, "parting_O4–H5_Å": 1.38, "bonded": "O to 1 Rh; H to 2 Rh"}, "after": {"eV_against_the_top_on_the_structures_mesh": -0.76, "parting_O4–H5_Å": 2.5, "bonded": "O to 1 Rh (×2); H to 3 Rh"}}, "at_the_top": {"bonds_to_the_slab_Å": {"O1–Rh(s)": [2.14], "H5–Rh(s)": [1.93, 1.95]}, "own_bonds_Å": {"O1–C2": 1.26, "C2–H3": 1.11, "C2–O4": 1.27}, "bader_charge_e": -0.38, "bader_charges_e": {"O1": -1.11, "C2": 1.58, "H3": 0.05, "O4": -1.09, "H5": 0.2}, "work_function_eV": {"the_layer_alone": 3.85, "with_it": 3.86}, "wavenumbers_cm-1": "928i 82 98 123 229 279 290 487 665 860 964 1291 1327 1553 2883", "to_the_nearest_spectators_Å": ["O1–H(l) 2.32", "O4–H(l) 2.41", "O4–H(l) 2.57"], "structure_Å": "O1 0.00 0.00 2.04; C2 -0.88 0.43 2.83; H3 -0.67 0.29 3.91; O4 -1.98 1.01 2.55; H5 -2.08 1.14 1.18; Rh(s) -0.12 0.04 -0.09; Rh(s) -2.83 0.03 -0.21; Rh(s) -1.49 2.39 -0.20; H(l) 1.26 -1.91 2.42; H(l) -4.38 0.87 2.41; H(l) -0.89 3.33 2.67"}}, "notes": ["Some of the clean face's values are from a cell of another width.", "In RPBE the reactant lies above the free molecule at this structure, so barriers and rates from that state mean little there."], "doubts": ["The barrier to getting through the layer from the gas has no estimate here, and may be what limits this step.", "Some of these results are doubtful; see the notes after them."], "notes_on_the_results": {"doubts": ["In rev-vdW-DF2 1 of 5 starts of HCOOH* on the clean face didn't stay as they were. The lowest of those became COOH* + H*, 0.43 eV below the given state, which may be short-lived."]}, "run_times": ["a search for a fragment's layers with the learned potential PET-MAD (191 atoms): 3,828 s on 16 vCPUs (AMD EPYC).", "anneals by molecular dynamics, and relaxations with a learned potential, and not DFT (139 atoms): 109 s on one shared H100.", "relaxations with a learned potential, and not DFT (139 atoms): 2 s on one shared H100.", "rev-vdW-DF2 relaxation of a slab in our DFT code, 4 runs (139 atoms): 261 to 433 s each on 16 vCPUs (AMD EPYC).", "a run of our DFT code that needed more memory (139 atoms): 1,418 s on 16 vCPUs (AMD EPYC).", "rev-vdW-DF2 single point on a slab in our DFT code, with a search for lower electronic states (139 atoms): 635 s on 32 vCPUs (AMD EPYC).", "a search for a fragment's poses with the learned potential PET-MAD (105 atoms): 525 s on 16 vCPUs (AMD EPYC).", "a search for a step's saddles with the learned potential PET-MAD, 2 runs (105 to 144 atoms): 1,208 to 2,090 s each on 16 vCPUs (AMD EPYC, Intel Xeon).", "a search for a fragment's poses among spectators with the learned potential PET-MAD (144 atoms): 555 s on 16 vCPUs (AMD EPYC).", "rev-vdW-DF2 search for a saddle and its ends in our DFT code, with the learned potential PET-MAD choosing the steps (144 atoms): 3,135 s on 16 vCPUs (Intel Xeon).", "rev-vdW-DF2 single point on a slab in our DFT code, with a search for lower electronic states, 3 runs (139 to 144 atoms): 92 to 1,276 s each on 16 vCPUs (AMD EPYC, Intel Xeon).", "r²SCAN+rVV10 single point on a slab in our DFT code, with a search for lower electronic states, 2 runs (139 to 144 atoms): 443 to 1,041 s each on 16 vCPUs (AMD EPYC, Intel Xeon).", "optB88-vdW single point on a slab in our DFT code, with a search for lower electronic states, 2 runs (139 to 144 atoms): 157 to 456 s each on 16 vCPUs (AMD EPYC, Intel Xeon).", "RPBE single point on a slab in our DFT code, with a search for lower electronic states, 2 runs (139 to 144 atoms): 117 to 193 s each on 16 vCPUs (AMD EPYC, Intel Xeon).", "rev-vdW-DF2 force constants of an adsorbate by finite differences in our DFT code (144 atoms): 1,137 s on 16 vCPUs (AMD EPYC)."]}